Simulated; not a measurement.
{"step": "Ga• + H₂ → Ga–H + H", "site": "a dangling bond on Ga, backed by three N", "place": "0.6 Å into the GaN from interface 1, the Ga face, (0001), of GaN under Si₃N₄", "stack": "Si₃N₄ on the polar faces of GaN", "series": ["a molecule that passivates one dangling bond and frees an H atom (at H160, a dangling bond on Ga, backed by three N) in a stack of Si₃N₄ on the polar faces of GaN, by the molecule", "the step X• + H₂ → X–H + H (X is the site's own atom), at the dangling bonds in a stack of Si₃N₄ on the polar faces of GaN", "X• + H₂ → X–H + H (X is the site's own atom), at the dangling bond that H160 leaves in a stack of Si₃N₄ on the polar faces of Al₀.₂₅Ga₀.₇₅N, and in stacks of the same bonding, by the channel's share of Al"], "model": "The clean cell has 292 atoms and is 11.5 × 11.5 Å in the plane. It repeats 12 Å of GaN and 11 Å of amorphous Si₃N₄, with no vacuum. In the plane the GaN has r²SCAN's lattice constant (a = 3.184 Å). The film is one small network of about 3.0 g/cm³, which stands in for the glass. 10% of its atoms are H, which its band edges and permittivity leave out. Interface 1 has 13 Ga–N bonds to the film. Interface 2 has seven N–Si bonds to the film, with three threefold N atoms left unbonded to it. Both faces' bonding was chosen by counting electrons, to fill every bond and to offset the crystal's polarisation. In r²SCAN the highest filled level, which lies mostly on N in the film, is 0.4 eV over the channel's valence edge. The cell has one twofold N atom, five fourfold N atoms and one fivefold Si atom. The cell is one of 48 networks that were annealed by switching bonds under a model of springs, with 21 H atoms on chosen sorts of site. The learned potential PET-MAD relaxed the lowest, and r²SCAN chose among eight for a low energy, a clean gap, a small field in the channel and a usual density. The cell was aged until 47 anneals and pushes with PET-MAD proposed nothing that r²SCAN put 0.01 eV lower. r²SCAN then relaxed its atoms and its period. A real interface has many local structures, and this is only one.", "method": "Plane-wave PAW DFT in our DFT code, with waves that fade out about a cutoff of 510 eV and end at 561, the one k-point (¼, ¼, ¼) and 0.01 eV of Gaussian smearing. A model of springs sketched routes for this step, with its possible partners and the sides from which they meet. PET-MAD and another learned potential followed those, and proposed 4 routes. The meta-GGA r²SCAN took a single point at each one's top, and relaxed the ends of each, with all atoms free in a fixed lattice. It ran a climbing-image nudged elastic band of five inner images on 2 of them, and the one with about the lowest top is given, with a preference for the named bonds and for low ends. The screened hybrid HSE06 then relaxed that route's ends and band again. The values in the double range-separated hybrid HISS and the long-range corrected hybrid LC-ωPBE are single points on HSE06's structures. The values in r²SCAN+rVV10 and the GGA RPBE are single points on r²SCAN's structures. The periodic images of each stage's fitted dipole are removed by this study's own model of layered dielectrics. Every functional's start, top and end were solved with a search for lower electronic states. This is one step at one site of one model, and another mechanism can be lower. The energies have no vibrations, tunnelling or temperature.", "known_errors": "Against 10 measured activation energies of H₂'s reaction with dangling bonds and of the H's loss, with zero-point terms, HSE06 was 0.35 eV off on average (16% of their size). That missed our marks, but beat predicting no change between like cases. The others' mean misses were: HISS 0.36 eV (17%), r²SCAN 0.39 eV (18%). At the Si and Ge of a channel, its barriers counted from H₂ in the gas were on average 0.33 eV too low (21%), and its energies to free an H atom 0.48 eV too high (18%). Some of the measured barriers count from H₂ dissolved in the oxide, which could move that first error by 0.1 eV (6%) either way. Those are all in Si, SiGe, SiC or SiO₂, and no other material's, passivant's or step's energy was checked. In 162 cases drawn at random, a wider search from another seed found a top over 0.1 eV lower in r²SCAN for 11, by up to 1.05 eV (65% of its barrier). In 124 cases, VASP's r²SCAN barrier on the same structures differed by 0.01 eV on average (0.9%). A site alone was relaxed once from the clean stack's structure, with no search for lower forms. ", "notes": ["In HSE06 and r²SCAN the H that is given off ends bonded to Si203, and not as a free atom.", "In HSE06 and r²SCAN the program warned that an end may lie above its minimum, which would make the barrier from it too low.", "In HSE06 the path passes a well of at least 0.40 eV, so it is more than one step, and only one of its tops was climbed.", "In HSE06 the path dips at least 0.33 eV under its start on that side of the top, so the barrier from that dip is higher.", "In HSE06, HISS, LC-ωPBE, r²SCAN, r²SCAN+rVV10 and RPBE the start has an electron in the stack's own bands, or on atoms further from the site. Its energy then may depend on this thin cell, so no barrier or reaction energy uses it."], "conventions": "The reaction energy is the end's less the start's. Each is this route's own local minimum, with the reactants or the products side by side, and their lowest form can lie well under it. Atoms keep their numbers in the clean stack, but for added ones and the site's own H, which follow those, and z runs across the layers. Each near atom is given in one periodic image, so a bond may cross the cell's edge. An IAO charge is an atom's charge in our DFT code's intrinsic atomic orbitals.", "bonds_in_HSE06": {"broken": ["H293–H294"], "formed": ["Ga137–H293", "Si203–H294"]}, "reverse_barrier_eV": {"HSE06": 0.29, "HISS": 0.36, "LC-ωPBE": 0.29, "r²SCAN": 0.31, "r²SCAN+rVV10": 0.3, "RPBE": 0.28}, "eV over the neutral dangling bond alone and H₂ in the gas": {"end": {"HSE06": 1.19, "HISS": 1.16, "LC-ωPBE": 1.23, "r²SCAN": 1.07, "r²SCAN+rVV10": 0.97, "RPBE": 1.47}}, "eV over the neutral passivated site alone and a free H atom": {"end": {"HSE06": 0.14, "HISS": 0.21, "LC-ωPBE": 0.33, "r²SCAN": -0.06, "r²SCAN+rVV10": -0.12, "RPBE": 0.14}}, "reaction_energy_between_the_separated_parts_eV": {"HSE06": 1.05, "HISS": 0.95, "LC-ωPBE": 0.89, "r²SCAN": 1.13, "r²SCAN+rVV10": 1.09, "RPBE": 1.33}, "paths": {"HSE06": {"distance_along_it_angstrom": [0.0, 0.9, 1.59, 2.44, 3.3, 3.9, 4.96], "uncorrected_energy_eV": [0.0, 0.07, 0.0, -0.33, -0.13, 0.22, -0.07], "lengths_angstrom": {"Ga137–H293": [2.17, 2.12, 2.19, 1.81, 1.91, 1.62, 1.59], "Si203–H294": [2.77, 2.72, 2.78, 2.36, 2.19, 1.84, 1.55], "H293–H294": [0.76, 0.76, 0.76, 0.86, 0.81, 1.46, 2.49]}}, "r²SCAN": {"distance_along_it_angstrom": [0.0, 0.7, 1.46, 2.06, 2.87, 3.46, 4.48], "uncorrected_energy_eV": [0.0, 0.06, 0.01, 0.04, -0.03, 0.28, -0.03], "lengths_angstrom": {"Ga137–H293": [2.15, 2.05, 2.16, 2.14, 1.87, 1.61, 1.58], "Si203–H294": [2.77, 2.63, 2.75, 2.77, 2.19, 1.79, 1.57], "H293–H294": [0.76, 0.76, 0.76, 0.76, 0.81, 1.44, 2.49]}}}, "hydrogen's_vibrations_in_r²SCAN": {"moving_atoms_with_all_others_held": ["H293", "H294"], "harmonic_modes_per_cm": {"start": [218, 338, 470, 621, 742, 4114], "top": ["691i", 592, 723, 861, 991, 1551], "end": [633, 690, 704, 1096, 1650, 1802], "H₂ in the gas": [4437]}, "zero_point_energy_to_add_eV": {"barrier": {"H": -0.111, "D": -0.078}, "top_over_H₂_in_the_gas": {"H": 0.02, "D": 0.01}, "reverse_barrier": {"H": -0.115, "D": -0.081}, "reaction_energy": {"H": 0.005, "D": 0.003}}}, "rates": {"about": "Estimates as (kT/h) exp(−barrier/kT), with any zero-point term above, and with no entropy or tunnelling. They are for atoms that already lie as at that end, so the supply of a reactant isn't in them. A barrier under 0.15 eV has none, nor has a path with no top between its ends, or an end that is held or that lies over a dip. The isotope ratio is from the harmonic partition functions of the modes above. An error of 0.1 eV is a factor of 18 at 125 °C, and of 6 at 400 °C.", "reverse at 125 °C": {"log10_per_second": {"HSE06": 10.7, "HISS": 9.8, "LC-ωPBE": 10.7, "r²SCAN": 10.5, "r²SCAN+rVV10": 10.6, "RPBE": 10.8}, "spread_in_decades": 1.0, "rate_over_that_with_D_for_every_moving_H": 2.7}, "reverse at 400 °C": {"log10_per_second": {"HSE06": 11.8, "HISS": 11.3, "LC-ωPBE": 11.8, "r²SCAN": 11.7, "r²SCAN+rVV10": 11.8, "RPBE": 11.9}, "spread_in_decades": 0.6, "rate_over_that_with_D_for_every_moving_H": 1.9}}, "electrons_in_HSE06": {"gap of GaN, eV": 3.21, "start": {"iao_charges": {"H293": 0.05, "H294": 0.06, "Ga137": 0.87}, "hirshfeld_spins": {"Ga150": 0.03, "Ga142": 0.02, "Ga137": 0.02, "Ga120": 0.02}}, "top": {"iao_charges": {"H293": -0.15, "H294": -0.02, "Ga137": 0.69}, "hirshfeld_spins": {"H294": 0.28, "N241": 0.23, "Si203": 0.08, "Ga137": 0.07}, "localised orbitals over the valence edge of GaN": [{"eV": 1.18, "spin": "up", "filling": 1.0, "largest_shares": {"H294": 0.26, "N241": 0.2, "H293": 0.09, "N240": 0.06}}, {"eV": 3.35, "spin": "down", "filling": 0.0, "largest_shares": {"H294": 0.32, "N241": 0.19, "H293": 0.06, "N291": 0.05}}]}, "end": {"iao_charges": {"H293": -0.17, "H294": -0.15, "Ga137": 0.69}, "hirshfeld_spins": {"N241": 0.55, "N177": 0.11}, "localised orbitals over the valence edge of GaN": [{"eV": 2.65, "spin": "down", "filling": 0.0, "largest_shares": {"N241": 0.47, "H294": 0.13, "N177": 0.1}}]}}, "ends_in_HSE06": {"start": [{"atom": "H293", "bonds_angstrom": {"H294": 0.761}}, {"atom": "H294", "bonds_angstrom": {"H293": 0.761}}, {"atom": "Ga137", "bonds_angstrom": {"N121": 1.873, "N132": 1.89, "N124": 1.893}, "bond_angles_degrees": [115.5, 118.7, 119.6]}], "end": [{"atom": "H293", "bonds_angstrom": {"Ga137": 1.59}}, {"atom": "H294", "bonds_angstrom": {"Si203": 1.552}}, {"atom": "Ga137", "bonds_angstrom": {"H293": 1.59, "N121": 1.947, "N124": 1.973, "N132": 1.975}, "bond_angles_degrees": [105.1, 105.6, 109.3, 110.2, 110.4, 116.4]}]}, "near_atoms_in_HSE06_angstrom": {"start": {"H294": [-0.06, 1.31, -1.1], "H293": [0.06, 0.56, -1.08], "Si203": [-0.31, 1.01, 1.64], "N241": [1.33, 0.32, 1.25], "N291": [-1.8, 0.85], "Si229": [-2.0, -1.05, 0.59], "N240": [-1.31, -1.82, -0.71], "H154": [1.36, -2.05, -0.54], "Si201": [2.36, 1.23, 0.02], "N281": [0.02, 2.57, 1.18], "Ga137": [0.1, 0.76, -3.24], "N272": [2.74, -0.07, -1.09], "N285": [-1.62, -1.63, 2.22], "Si217": [2.37, -0.78, 2.26], "N181": [-0.76, 1.19, 3.27], "H159": [-3.08, 1.35, -1.3], "N267": [1.34, -2.07, 2.84], "N157": [2.24, 2.96, -0.77], "Si205": [-0.4, -2.49, 2.93], "N121": [-1.69, 0.23, -3.47], "N132": [1.39, -0.58, -3.57], "N261": [-0.39, 4.07, -0.88], "N124": [0.54, 2.58, -3.5], "Ga106": [-1.7, -5.48], "Ga117": [1.44, -0.53, -5.55], "Ga109": [0.55, 2.6, -5.51], "N92": [0.09, 0.78, -6.07]}, "top, those over 0.1 Å from the start": {"H294": [0.0, 0.0, 0.0], "H293": [0.19, 0.77, -1.23], "Si203": [-0.34, 0.97], "N241": [1.44, 0.38, 1.3], "N291": [-1.93, 0.68, 0.85], "Ga137": [0.1, 0.77, -2.85]}, "end, those over 0.1 Å from the start": {"H294": [-0.05, -0.4, 0.85], "H293": [0.3, 0.91, -1.24], "Si203": [-0.48, 0.93, 1.53], "N241": [1.6, 0.49, 1.37], "N291": [-2.06, 0.72, 0.84], "N240": [-1.43, -1.8, -0.72], "Si201": [2.41, 1.25, -0.09], "N281": [-0.03, 2.49, 1.12], "Ga137": [0.12, 0.79, -2.82], "Si217": [2.49, -0.77, 2.29]}}, "other_routes_in_r²SCAN": ["Its top lies 0.34 eV under the given one's, and in it Si201–H293 also forms."], "run_times": ["r²SCAN relaxation in our DFT code (292 atoms): 60 s on 16 vCPUs (AMD EPYC).", "r²SCAN single point with a search for lower states in our DFT code, 5 runs (291 to 293 atoms): 124 to 536 s each on 16 vCPUs (AMD EPYC, Intel Xeon).", "sketches of the reaction's routes from a model of springs: 4 s on 2 vCPUs (AMD EPYC).", "searches for saddles and their ends with a learned potential, and not DFT (293 atoms): 27 s on one shared H100.", "r²SCAN single point in our DFT code, 4 runs (293 atoms): 80 to 164 s each on 16 vCPUs (AMD EPYC, Intel Xeon).", "r²SCAN relaxation of a reaction's end in our DFT code, 11 runs (291 to 293 atoms): 160 to 576 s each on 16 vCPUs (AMD EPYC, Intel Xeon).", "search of the reaction's routes with the learned potential PET-MAD (293 atoms): 1,612 s on 16 vCPUs (AMD EPYC).", "r²SCAN elastic band in our DFT code, 2 runs (293 atoms): 1,569 to 2,051 s each on 32 vCPUs (AMD EPYC, Intel Xeon).", "HSE06 relaxation in our DFT code (292 atoms): 520 s on 16 vCPUs (AMD EPYC).", "HSE06 single point with a search for lower states in our DFT code (292 atoms): 599 s on 32 vCPUs (AMD EPYC).", "HSE06 relaxation of a reaction's end in our DFT code, 3 runs (291 to 293 atoms): 20 to 27 s each on one H200.", "HSE06 elastic band in our DFT code (293 atoms): 312 s on one H200.", "HSE06 single point with a search for lower states in our DFT code, 4 runs (291 to 293 atoms): 38 to 45 s each on one H200.", "HISS single point with a search for lower states in our DFT code, 4 runs (291 to 293 atoms): 50 to 57 s each on one H200.", "HISS single point with a search for lower states in our DFT code (292 atoms): 620 s on 32 vCPUs (AMD EPYC).", "RPBE single point with a search for lower states in our DFT code, 5 runs (291 to 293 atoms): 113 to 433 s each on 16 vCPUs (AMD EPYC, Intel Xeon).", "r²SCAN+rVV10 single point with a search for lower states in our DFT code, 5 runs (291 to 293 atoms): 159 to 468 s each on 16 vCPUs (AMD EPYC, Intel Xeon).", "LC-ωPBE single point with a search for lower states in our DFT code, 5 runs (291 to 293 atoms): 79 to 135 s each on one H200.", "r²SCAN displacements of hydrogen in our DFT code, 3 runs (293 atoms): 602 to 880 s each on 16 vCPUs (AMD EPYC)."]}